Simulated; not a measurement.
{"formula": "Ni6Pt5Ga", "space_group": "Immm", "property": "magnetic ground state among collinear orders", "method": {"name": "r²SCAN", "program": "dft", "known_error": "On metals of V to Ni other than oxides and halides in our tests, it told rightly whether a magnet has a net moment or is an antiferromagnet in 82 of 96, made strong magnets' net moments 14% too large on average, and gave moments to 13 of 22 that have no magnetic order. Its competing phases and elements may have used any of our builds. Put on one zero, their energies agreed within 0.13 meV per atom in nine of ten, but about one magnetic run in fifty ended in another state."}, "notes": ["The moments are spins alone, and a site's is that within a sphere whose radius is about 0.4 of its atom's shortest bond.", "A label such as Ni1 counts that element's sites, in the structure's order.", "The values with spin–orbit coupling rest on a further run, with no atom moved and the spins started along c. All the others leave it out.", "Moments that are too large can reverse the polarisation's sign, as they do in iron.", "In our tests r²SCAN made most magnetic metals' net moments too large, a few by over half. A weak moment can be several times too large, and even a large one may not be real."], "caution": "Some of these results are doubtful; see the notes after them.", "structure": {"cell": {"a": 3.778, "b": 7.284, "c": 11.287}, "sites": [["Ni", "4g", 0, 0.2458, 0], ["Ni", "8l", 0, 0.2505, 0.3333], ["Pt", "2b", 0, 0.5, 0.5], ["Pt", "4i", 0, 0, 0.1688], ["Pt", "4j", 0.5, 0, 0.342], ["Ga", "2c", 0.5, 0.5, 0]], "relaxed_in": "r²SCAN", "starting_structure": "a calculated one from the Alexandria database"}, "values": {"magnetic_order": "ferromagnetic", "kind_of_order_is_decided_in_this_method": true, "net_moment_μB_per_formula_unit": 6.11, "magnetisation_T": 0.46, "site_moments_μB": {"Ni1": 0.85, "Ni2": 0.83, "Pt1": 0.41, "Pt2": 0.34, "Pt3": 0.22}, "spin_polarisation_at_fermi_level_percent": -65, "with_spin_orbit": {"sizes_of_spin_moments_μB": {"Ni": 0.83, "Pt": {"from": 0.22, "to": 0.4}}, "net_spin_moment_μB_per_formula_unit": 6.06}, "without_it_on_the_same_k_points": {"sizes_of_spin_moments_μB": {"Ni": 0.85, "Pt": {"from": 0.23, "to": 0.42}}, "net_spin_moment_μB_per_formula_unit": 6.26}, "list_of_orders": [{"order": "parallel spins", "energy_meV_per_magnetic_atom": 0}, {"order": "spins opposed in none of the Ni1–Ni2 pairs at 2.67 Å, all of the Ni2–Ni2 pairs at 2.67 Å and none of the Ni1–Ni1 pairs at 3.58 Å (0.2 μB on only 1/3 of the Pt)", "energy_meV_per_magnetic_atom": 41}, {"order": "spins opposed in none of the Ni1–Ni2 pairs at 2.67 Å, none of the Ni2–Ni2 pairs at 2.67 Å and all of the Ni1–Ni1 pairs at 3.58 Å (no moment on Pt)", "energy_meV_per_magnetic_atom": 45}]}, "ground_state": {"method": "r²SCAN", "program": "dft", "energy_above_hull_meV_per_atom": 36}, "notes_on_the_results": {"notes": ["By their coarse meshes of k-points, the list's energies can be several meV off.", "The polarisation is averaged over about 0.1 eV, and is negative since it favours the minority spin.", "This is the lowest state found from 20 collinear starts. The list's distances and energies, per Ni, are from rougher runs with fewer k-points, on the structure relaxed from parallel spins. With the two compared states relaxed and with the full k-points, the best other state lies 38 meV per Ni higher. The list leaves out further states, from +47 up."]}}